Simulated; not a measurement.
{"formula": "SiC", "crystal": "3C-SiC", "space_group": "F-43m", "property": "how much a point defect lowers the lattice thermal conductivity", "of": {"defect": "Ga on C's site", "site": "4c (0.25, 0.25, 0.25)", "charge": -1, "unpaired_electrons": 0, "guest's_distance_from_that_site_in_r²SCAN_Å": 0.0, "masses_amu": {"Ga": 69.7, "C": 12.0}, "1e20_per_cm3_as_percent_of_the_atoms": 0.1}, "series": ["Defects on C's site in 3C-SiC, at a charge of −1, as scatterers of heat", "Ga on C's site in 3C-SiC, at each charge, as a scatterer of heat", "Ga on C's site in different crystals, at a charge of −1, as a scatterer of heat"], "method": {"programs": "VASP 6.6.1 for the forces, phono3py 4.13 for three-phonon scattering and the Boltzmann equation, FourPhonon 1.3 for four-phonon scattering, and our own scripts for the sum over the three lowest branches, isotope scattering (by Tamura's formula), relaxations, force constants and T-matrix", "steps": ["The defect's spin and starting structure were taken from a separate search of ours in VASP, among several structures. By that search's energies in r²SCAN, set against HSE06's band edges, this is its stable charge for Fermi levels from 1.8 to 2.23 eV above the valence-band top, in a gap of 2.23 eV.", "It was relaxed in r²SCAN in supercells of 64 and 216 sites, and from r²SCAN's structure in HSE06 and in PBEsol in 64, each at that method's own lattice constants, in a uniform background charge. Since one k-point can distort a defect in the small supercell, r²SCAN relaxed it there with 4 symmetric ones, and the force that one alone then leaves was taken out of the other two methods' relaxations. Its distances and stretching constants are given for the large supercell in r²SCAN, and for the small one in the other two.", "In each of those, force constants were calculated for the guest and its first neighbours, and for any far-moved or spin-bearing atoms and their neighbours, by moves of ±0.02 Å, with symmetry used for equivalent atoms. In r²SCAN's small supercell that was done for the nearest 17 atoms, out to about the second neighbours, and every method takes the outer ones' part from there. HSE06 and PBEsol take the change from the small supercell to the large one from r²SCAN. Further out, to about 8 Å, the change in the force constants comes from the defect's strain and the pure crystal's third-order constants.", "Each phonon's rate of scattering is the T-matrix's, which holds to all orders for one defect in an endless crystal (after Mingo and others, 2010). It's averaged over the defect's orientations, multiplied by the concentration, and added to the phonon's other rates. A rate that is given for a frequency is a weighted mean over the phonons within about 12% of it, each scaled to it as the fourth power (or within about 20% and as the square, for the pure crystal's). So near a sharp resonance it can be far from the rate at that very frequency. Mass and bonds interfere, so their separate parts don't add up to the whole. A resonance here is a frequency at which one scattering channel's phase shift rises through an odd multiple of π/2, where that channel scatters as strongly as it can. It may be sharp or very broad, and is counted only if the shift goes on by at least 0.1π before it falls back. The shifts are found with the crystal's spectrum smoothed over about 0.2% of its highest frequency, so a resonance that needs a sharper feature of that spectrum, such as a flat band's edge, isn't counted. In 200 tests on coarser grids of frequencies and wavevectors, 96% gave the same result within 3%. In the others the lowest resonance moved by up to 60%, or was found on only one grid.", "The pure crystal was relaxed in each method, at 0 K and with no thermal expansion. HSE06's was relaxed in r²SCAN with the hybrid's change in the forces and stress added, as found in a supercell of 64 atoms.", "Its harmonic force constants come from moving each atom by ±0.02 Å, in r²SCAN in a supercell of 216 atoms. HSE06's and PBEsol's are those, plus the method's own difference from r²SCAN in 64 atoms. Each supercell has one k-point, away from Γ, and a cutoff of 420 eV. The dipoles' long-range part has VASP's Born charges in PBEsol, and the electronic permittivity in r²SCAN from our DFT code. It's multiplied by 1.02 in HSE06 and 0.92 in PBEsol, as fitted to their distant force constants.", "Its third- and fourth-order constants were fitted to the forces in small, randomly shaken supercells, in r²SCAN and in PBEsol. HSE06 has no fit of its own. It takes r²SCAN's, with the third order multiplied by 1.02, the ratio of the two methods' cubic forces in one shaken supercell.", "The conductivity is the lattice's alone, with three-phonon, four-phonon and natural isotope scattering, and is a mean over directions unless one is named. Relaxation times were summed over a mesh of 29,791 wavevectors, except in the three lowest branches, which our own script summed over 6,000 distinct ones that crowd towards Γ. There the three- and four-phonon rates are interpolated, with the three-phonon ones near Γ calculated on meshes two and four times as fine. For longer waves than were calculated, both are taken to fall as the square of the frequency. What the full solution of the Boltzmann equation adds to the relaxation times' result was taken from a mesh of 9,261 wavevectors, and the tunnelling between branches was added."], "known_error": "This method missed our pass mark against measurements at 300 K. For 11 impurities that give few free carriers, r²SCAN's added thermal resistivity is typically off by a factor of 1.6, either way, where the mark was 1.5. The worst three are off by 2.5 to 3, and the conductivity itself typically by 22%. Of 21 pairs of their samples that differ clearly, 15 are in the right order. A twelfth impurity gave no result. It's much worse for dopants that give free carriers. For five in Si, 3C-SiC and GaN, the measured added resistivity is typically four times r²SCAN's, and can be far more, probably because the carriers' own scattering is left out. So these values aren't those of a crystal with that many free carriers. The change in the force constants is cut off beyond the nearest atoms, in every method alike. Against r²SCAN's own forces for a frozen sound wave, on ten dopants, that put the bonds' part of the scattering off by about 10% in the middle of the acoustic band, and by a typical factor of 1.5 (2.7 at worst) at the lowest frequencies tested, either way. Against published calculations of 12 defects, r²SCAN's added resistivity is within 40% for nine. For three shallow dopants it's about two to four times smaller than theirs, which we haven't explained."}, "results": {"r²SCAN": {"mean_conductivity_at_300_K_without_free_carriers_W_per_m_K": {"pure": 477, "1e17 per cm³": 474, "1e18 per cm³": 450, "1e19 per cm³": 356, "1e20 per cm³": 189, "1e21 per cm³": 65.3}, "defects_per_cm3_that_lower_it_by": {"a tenth": 2.2e+18, "half": 5.1e+19}, "with_1e20_defects_per_cm3": {"fall_at_300_K_percent": 60, "added_thermal_resistivity_at_300_K_m_K_per_kW": 3.2, "conductivity_at_300_K_with_part_of_the_scattering_W_per_m_K": {"the change of mass alone": 220, "the change of the bonds alone": 278}, "other_conductivities_W_per_m_K": {"at 200 K": {"pure": 921, "with_defects": 271}, "at 400 K": {"pure": 317, "with_defects": 149}, "at 600 K": {"pure": 190, "with_defects": 107}, "with boundaries that limit free paths to 20 nm, at 300 K": {"pure": 37.9, "with_defects": 28.2}, "with boundaries that limit free paths to 100 nm, at 300 K": {"pure": 115, "with_defects": 58.7}, "with boundaries that limit free paths to 1000 nm, at 300 K": {"pure": 282, "with_defects": 96.3}}, "below_which_half_of_the_heat_is_carried_by_relaxation_times_at_300_K": {"frequency_THz": {"pure": 5.7}, "free_path_nm": {"pure": 470}}, "mean_scattering_rates_of_phonons_at_300_K_per_ns": {"2 THz": {"by_the_defects": 0.51, "by_their_mass_alone": 0.32, "by_their_bonds_alone": 0.11, "in_the_pure_crystal": 1.9}, "3 THz": {"by_the_defects": 4.3, "by_their_mass_alone": 2.1, "by_their_bonds_alone": 0.6, "in_the_pure_crystal": 9.2}, "4 THz": {"by_the_defects": 42, "by_their_mass_alone": 9.7, "by_their_bonds_alone": 2.3, "in_the_pure_crystal": 8.1}, "6 THz": {"by_the_defects": 180, "by_their_mass_alone": 160, "by_their_bonds_alone": 22, "in_the_pure_crystal": 25}, "8 THz": {"by_the_defects": 130, "by_their_mass_alone": 120, "by_their_bonds_alone": 170, "in_the_pure_crystal": 28}, "12 THz": {"by_the_defects": 120, "by_their_mass_alone": 57, "by_their_bonds_alone": 100, "in_the_pure_crystal": 100}}}, "lowest_resonance": {"frequency_THz": 5.1}, "the_guest's_neighbours": [{"to": "4 Si", "distance_Å": 2.14, "stretching_constant_eV_per_Å2": 16.2}], "C's_neighbours_in_the_pure_crystal": [{"to": "4 Si", "distance_Å": 1.89, "stretching_constant_eV_per_Å2": 10.0}], "principal_stiffnesses_against_moving_that_atom_alone_eV_per_Å2": {"Ga": [25.2, 25.2, 25.2], "C in the pure crystal": [25.4, 25.4, 25.4]}}, "HSE06": {"mean_conductivity_at_300_K_without_free_carriers_W_per_m_K": {"pure": 517, "1e17 per cm³": 513, "1e18 per cm³": 484, "1e19 per cm³": 376, "1e20 per cm³": 192, "1e21 per cm³": 65.0}, "defects_per_cm3_that_lower_it_by": {"a tenth": 1.9e+18, "half": 4.3e+19}, "with_1e20_defects_per_cm3": {"fall_at_300_K_percent": 63, "added_thermal_resistivity_at_300_K_m_K_per_kW": 3.3, "conductivity_at_300_K_with_part_of_the_scattering_W_per_m_K": {"the change of mass alone": 230, "the change of the bonds alone": 284}, "other_conductivities_W_per_m_K": {"at 200 K": {"pure": 986, "with_defects": 272}, "at 400 K": {"pure": 344, "with_defects": 153}, "at 600 K": {"pure": 207, "with_defects": 111}, "with boundaries that limit free paths to 20 nm, at 300 K": {"pure": 39.1, "with_defects": 28.7}, "with boundaries that limit free paths to 100 nm, at 300 K": {"pure": 121, "with_defects": 59.9}, "with boundaries that limit free paths to 1000 nm, at 300 K": {"pure": 305, "with_defects": 98.2}}, "below_which_half_of_the_heat_is_carried_by_relaxation_times_at_300_K": {"frequency_THz": {"pure": 5.8}, "free_path_nm": {"pure": 510}}, "mean_scattering_rates_of_phonons_at_300_K_per_ns": {"2 THz": {"by_the_defects": 0.54, "by_their_mass_alone": 0.32, "by_their_bonds_alone": 0.13, "in_the_pure_crystal": 1.9}, "3 THz": {"by_the_defects": 4.8, "by_their_mass_alone": 2.1, "by_their_bonds_alone": 0.71, "in_the_pure_crystal": 8.5}, "4 THz": {"by_the_defects": 52, "by_their_mass_alone": 9.7, "by_their_bonds_alone": 2.7, "in_the_pure_crystal": 7.4}, "6 THz": {"by_the_defects": 150, "by_their_mass_alone": 160, "by_their_bonds_alone": 27, "in_the_pure_crystal": 22}, "8 THz": {"by_the_defects": 140, "by_their_mass_alone": 120, "by_their_bonds_alone": 190, "in_the_pure_crystal": 28}, "12 THz": {"by_the_defects": 120, "by_their_mass_alone": 55, "by_their_bonds_alone": 110, "in_the_pure_crystal": 91}}}, "lowest_resonance": {"frequency_THz": 4.9}, "the_guest's_neighbours": [{"to": "4 Si", "distance_Å": 2.13, "stretching_constant_eV_per_Å2": 17.0}], "C's_neighbours_in_the_pure_crystal": [{"to": "4 Si", "distance_Å": 1.88, "stretching_constant_eV_per_Å2": 10.5}], "principal_stiffnesses_against_moving_that_atom_alone_eV_per_Å2": {"Ga": [24.9, 24.9, 24.9], "C in the pure crystal": [26.1, 26.1, 26.1]}}, "PBEsol": {"mean_conductivity_at_300_K_without_free_carriers_W_per_m_K": {"pure": 463, "1e17 per cm³": 459, "1e18 per cm³": 432, "1e19 per cm³": 335, "1e20 per cm³": 171, "1e21 per cm³": 58.2}, "defects_per_cm3_that_lower_it_by": {"a tenth": 1.8e+18, "half": 4.3e+19}, "with_1e20_defects_per_cm3": {"fall_at_300_K_percent": 63, "added_thermal_resistivity_at_300_K_m_K_per_kW": 3.7, "conductivity_at_300_K_with_part_of_the_scattering_W_per_m_K": {"the change of mass alone": 209, "the change of the bonds alone": 248}, "other_conductivities_W_per_m_K": {"at 200 K": {"pure": 892, "with_defects": 245}, "at 400 K": {"pure": 306, "with_defects": 135}, "at 600 K": {"pure": 182, "with_defects": 97.4}, "with boundaries that limit free paths to 20 nm, at 300 K": {"pure": 37.5, "with_defects": 27.4}, "with boundaries that limit free paths to 100 nm, at 300 K": {"pure": 113, "with_defects": 56.5}, "with boundaries that limit free paths to 1000 nm, at 300 K": {"pure": 279, "with_defects": 91.1}}, "below_which_half_of_the_heat_is_carried_by_relaxation_times_at_300_K": {"frequency_THz": {"pure": 5.5}, "free_path_nm": {"pure": 510}}, "mean_scattering_rates_of_phonons_at_300_K_per_ns": {"2 THz": {"by_the_defects": 0.69, "by_their_mass_alone": 0.37, "by_their_bonds_alone": 0.17, "in_the_pure_crystal": 2.6}, "3 THz": {"by_the_defects": 7.0, "by_their_mass_alone": 2.5, "by_their_bonds_alone": 0.96, "in_the_pure_crystal": 8.7}, "4 THz": {"by_the_defects": 140, "by_their_mass_alone": 13, "by_their_bonds_alone": 3.8, "in_the_pure_crystal": 7.2}, "6 THz": {"by_the_defects": 100, "by_their_mass_alone": 190, "by_their_bonds_alone": 52, "in_the_pure_crystal": 25}, "8 THz": {"by_the_defects": 140, "by_their_mass_alone": 93, "by_their_bonds_alone": 180, "in_the_pure_crystal": 32}, "12 THz": {"by_the_defects": 120, "by_their_mass_alone": 63, "by_their_bonds_alone": 100, "in_the_pure_crystal": 100}}}, "lowest_resonance": {"frequency_THz": 4.6}, "the_guest's_neighbours": [{"to": "4 Si", "distance_Å": 2.14, "stretching_constant_eV_per_Å2": 15.7}], "C's_neighbours_in_the_pure_crystal": [{"to": "4 Si", "distance_Å": 1.89, "stretching_constant_eV_per_Å2": 10.1}], "principal_stiffnesses_against_moving_that_atom_alone_eV_per_Å2": {"Ga": [22.8, 22.8, 22.8], "C in the pure crystal": [24.3, 24.3, 24.3]}}}, "agreement": "At 300 K, 1e20 of these defects per cm³ lower the mean conductivity by 60% in r²SCAN, 63% in HSE06 and 63% in PBEsol. So the methods agree closely on the added resistivity, whose largest value is 1.15 times the smallest. Beside that of the C that it replaces, the guest's mean stiffness is 1% lower in r²SCAN, 5% lower in HSE06 and 6% lower in PBEsol. In r²SCAN and HSE06 the change of mass alone scatters more than that of the bonds; in PBEsol the changes of mass and of the bonds scatter about equally. The lowest resonance is at 5.1 THz in r²SCAN, 4.9 THz in HSE06 and 4.6 THz in PBEsol.", "structure": {"host": {"cell_in_Å": {"r²SCAN": {"a": 4.354}, "HSE06": {"a": 4.344}, "PBEsol": {"a": 4.358}}, "sites_in_r²SCAN": [["Si", "4a", 0.0, 0.0, 0.0], ["C", "4c", 0.25, 0.25, 0.25]], "starting_structure": "a measured one from the Crystallography Open Database"}, "the_guest's_place_in_r²SCAN_as_fractions_of_the_cell": [0.25, 0.25, 0.25], "nearby_atoms_in_r²SCAN_in_Å_from_the_guest_with_x_along_a_and_y_in_the_plane_of_a_and_b": [["Ga", 0.0, 0.0, 0.0], ["Si", -1.23, -1.23, -1.24], ["Si", 1.24, 1.24, -1.24], ["Si", 1.24, -1.23, 1.23], ["Si", -1.23, 1.24, 1.23], ["C", -2.24, -2.24, 0.0], ["C", 0.0, -2.24, 2.24], ["C", -2.24, 0.0, 2.24], ["C", 2.25, 2.25, 0.0], ["C", -2.25, 0.0, -2.25], ["C", 0.0, 2.25, -2.25], ["C", 2.25, 0.0, 2.25], ["C", 2.25, -2.25, 0.0], ["C", 0.0, -2.25, -2.25], ["C", 2.25, 0.0, -2.25], ["C", -2.25, 2.25, 0.0], ["C", 0.0, 2.25, 2.25]]}, "notes": {"on all the methods": ["These values are for this defect alone, spread at random, with no clusters or precipitates. The higher concentrations may be far more than the crystal can dissolve.", "A charged defect comes with free carriers or with other defects that balance its charge, and their own scattering is left out, as is any heat that carriers conduct. For a shallow dopant, the free carriers can scatter more than the dopant does.", "The charge's pull on the ions is included only within the supercell. In 16 tests in r²SCAN, carrying it on to 11 Å by Coulomb's law typically raised the added resistivity by about 10% (from −4 to +21%), so it's probably a little low here, unless other charges screen that pull. The rates at the lowest frequencies typically rose by half, and at most nearly threefold, while some others fell. In 56 more tests it moved the lowest resonance by over 10% in about a tenth, and at most by a factor of two.", "Spin–orbit coupling is left out.", "In r²SCAN, the added resistivity at 1e20 per cm³ changes by 5.7% without the finest mesh of wavevectors, by relaxation times, and by 3.1% if the second neighbours' own force constants come from the strain alone.", "The pure crystal's own force constants and scattering rates were calculated once beforehand, in 93 core-hours, which the runs below leave out.", "VASP prints its BRMIX warning once in a charged cell's first, rough run, since that starts from neutral atoms' density. That one is harmless."]}, "run_times": ["r²SCAN relaxation in VASP, 2 runs (64 to 216 atoms): 377 to 1,290 s each on 32 vCPUs (AMD EPYC, Intel Xeon).", "r²SCAN relaxation in VASP (64 atoms): 136 s on 16 vCPUs (AMD EPYC).", "r²SCAN force constants in VASP (64 atoms): 321 s on 16 vCPUs (Intel Xeon).", "the change in the force constants, and the supercell's stability, 4 runs: 1 to 2 s each on 4 vCPUs (AMD EPYC, Intel Xeon).", "r²SCAN force constants in VASP, 2 runs (216 atoms): 1,301 to 1,469 s each on 32 vCPUs (AMD EPYC).", "the T-matrix, and the Boltzmann equation in phono3py, 3 runs: 278 to 447 s each on 16 vCPUs (AMD EPYC, Intel Xeon).", "the scattering's phase shifts, for any resonances, 3 runs: 80 to 104 s each on 16 vCPUs (AMD EPYC, Intel Xeon).", "HSE06 relaxation in VASP (64 atoms): 239 s on 16 vCPUs (Intel Xeon).", "HSE06 force constants in VASP (64 atoms): 710 s on 16 vCPUs (Intel Xeon).", "PBEsol relaxation in VASP (64 atoms): 50 s on 16 vCPUs (Intel Xeon).", "PBEsol force constants in VASP (64 atoms): 136 s on 16 vCPUs (AMD EPYC)."]}